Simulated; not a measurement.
{"formula": "YNiPtGa", "space_group": "P6_3mc", "property": "relaxed structure and formation energy", "method": {"name": "r²SCAN", "program": "our DFT code", "known_error": "On alloys and other crystals with few anions or none in our tests, it missed measured formation enthalpies by 0.05 eV per atom and volumes by 1.5% on average. Its competing phases and elements may have used any of our builds. Put on one zero, their energies agreed within 0.13 meV per atom in nine of ten, but about one magnetic run in fifty ended in another state."}, "notes": ["A learned potential took the relaxation's first steps, and DFT finished it. No distortion of lower symmetry was looked for, except any that an order of spins or orbitals brings, so the crystal may be unstable against one.", "The values with spin–orbit coupling rest on a further run, with no atom moved. All the others leave it out. In our tests on six compounds, our DFT code and VASP differed by 0.01 eV per atom on average in the coupling's effect on the formation energy.", "The hull is built from a list of measured and predicted phases of these elements, in the same method. Most of those were relaxed by a learned potential and then loosely by DFT, which in a few left the potential's cell as it was.", "In our tests the cohesive energies of 22 transition metals missed by 0.4 eV per atom on average, and a compound carries its elements' errors in proportion.", "The states at the Fermi level are averaged over about 0.1 eV.", "The formation energy is relative to hcp Y (ferromagnetic in r²SCAN, unlike the real metal; the moments lower that metal by about 40 meV per Y atom), ferromagnetic fcc Ni, fcc Pt and α-Ga.", "Our list of phases has no other structure of this formula, so none was compared."], "values": {"formation_energy_eV_per_atom": -0.844, "energy_above_hull_meV_per_atom": 75, "cohesive_energy_eV_per_atom": 5.17, "band_gap_eV": 0.0, "states_at_fermi_level_per_eV_per_atom": 0.58, "unenhanced_sommerfeld_coefficient_mJ_per_K2_per_mol_of_atoms": 1.37, "density_g_per_cm3": 9.75, "volume_Å3_per_atom": 17.56, "magnetic_order": "none", "formation_energy_with_spin_orbit_eV_per_atom": -0.833, "band_gap_with_spin_orbit_eV": 0.0, "states_at_fermi_level_with_spin_orbit_per_eV_per_atom": 0.57, "dimensions_of_bonding": 3, "is_polar": true, "nearest_neighbours_Å": {"Ni–Ga": 2.51, "Pt–Ga": 2.56, "Y–Ni": 2.86}, "neighbours": {"Y": "4 Ni (1 at 2.86 and 3 at 2.95 Å), 4 Pt at 2.92 Å and 6 Ga (3 at 3.29 and 3 at 3.37 Å)", "Ni": "3 Ga at 2.51 Å, 4 Pt (3 at 2.77 and 1 at 3.21 Å) and 4 Y (1 at 2.86 and 3 at 2.95 Å)", "Pt": "3 Ga at 2.56 Å, 4 Ni (3 at 2.77 and 1 at 3.21 Å) and 4 Y at 2.92 Å", "Ga": "3 Ni at 2.51 Å, 3 Pt at 2.56 Å and 6 Y (3 at 3.29 and 3 at 3.37 Å) [distorted icosahedron]"}, "lowest_mixture_of_other_formulas": [{"formula": "YPtGa", "space_group": "Pnma", "share_of_atoms": 0.5, "formation_energy_eV_per_atom": -1.203, "structure_is_from": "the Materials Project"}, {"formula": "Ni3Ga", "space_group": "Pm-3m", "share_of_atoms": 0.333, "formation_energy_eV_per_atom": -0.278, "structure_is_from": "the Materials Project"}, {"formula": "YPt", "space_group": "Pnma", "share_of_atoms": 0.167, "formation_energy_eV_per_atom": -1.351, "structure_is_from": "the Materials Project"}], "energy_above_that_mixture_meV_per_atom": 75}, "structure": {"cell": {"a": 4.248, "c": 8.99}, "sites": [["Y", "2b", "1/3", "2/3", 0], ["Ni", "2b", "1/3", "2/3", 0.318], ["Pt", "2b", "1/3", "2/3", 0.6755], ["Ga", "2a", 0, 0, 0.2565]], "relaxed_in": "r²SCAN", "before_relaxation": {"source": "a calculated one from the Open Quantum Materials Database", "space_group": "P6_3mc", "cell": {"a": 4.29, "c": 8.974}, "sites": [["Y", "2b", "1/3", "2/3", 0], ["Ni", "2b", "1/3", "2/3", 0.323], ["Pt", "2b", "1/3", "2/3", 0.6722], ["Ga", "2a", 0, 0, 0.2563]]}}, "notes_on_the_results": {"notes": ["No lower state came from starting with parallel or opposed spins."]}, "run_times": {"relaxation_and_ground_state": ["The learned potential PET-OMat, first guess at the structure, which DFT may not use (8 atoms): 7 s on 4 vCPUs (AMD EPYC).", "Our DFT code, r²SCAN single point, 8 runs (8 atoms): from 10 s (400 k-points, light settings) to 32 s (324 k-points, spin-polarised, light settings) on 4 vCPUs, summing to 2.4 min.", "Our DFT code, r²SCAN single point, 3 runs (16 atoms, spin-polarised, light settings): from 14 s (162 k-points) to 37 s (200 k-points) on 16 vCPUs (AMD EPYC), summing to 75 s.", "Our DFT code, r²SCAN relaxation (8 atoms, 405 k-points, 6 steps): 28 s on 4 vCPUs (Intel Xeon).", "Our DFT code, r²SCAN single point with band energies (8 atoms, 405 k-points, bands at 158 k-points): 42 s on 4 vCPUs (Intel Xeon).", "Our DFT code, r²SCAN single point with density of states (8 atoms, 196 k-points, 1,568-point k-mesh for the density of states): 26 s on 4 vCPUs (Intel Xeon).", "Our DFT code, r²SCAN+SOC single point with density of states (8 atoms, 196 k-points, 1,568-point k-mesh for the density of states): 23 s on 16 vCPUs (AMD EPYC).", "Together these used 43 vCPU-minutes."]}}